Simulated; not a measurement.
{"formula": "Cr2RhPt", "space_group": "I-4m2", "property": "electric field gradients and quadrupole couplings", "method": {"name": "r²SCAN", "program": "dft", "known_error": "These runs use the DFT code's usual PAW data, as the ground state did."}, "notes": ["The gradients are for atoms at rest. Vzz is the tensor's principal value of largest size. A coupling is the size of eQVzz/h, for the isotope's tabulated quadrupole moment Q (Stone, IAEA, INDC(NDS)-0833, 2021). A site's number counts its element's sites in the structure's order.", "Spin–orbit coupling is left out, which can move the gradients at and beside Pt. In our tests it moved some heavy elements' by next to nothing, and Bi's in Bi₂Se₃ by over half.", "We haven't compared a gradient at Pt with measurement, so the known error doesn't cover it.", "The gradients are those of the magnetic state, whose order, uneven filling of the orbitals or slight distortion can give a site a gradient or an asymmetry that the structure's symmetry forbids. Where it makes a site's atoms differ, the largest is given. An NQR line leaves out the hyperfine field of that order, which would split it.", "The remaining notes are on the crystal's structure and ground state.", "r²SCAN puts the magnetic metals Cr, Fe and Co too low in energy beside many of their compounds, so one that has been made can seem unstable, most of all where that element is among its competing phases.", "A non-collinear magnetic order, of which none was calculated, may be lower.", "r²SCAN can give a metal moments that are too large, or that the real one lacks, and can choose the wrong order.", "r²SCAN's large moments on Cr made several metals' volumes over 5% too large in our tests."], "caution": "Some of these results are doubtful; see the notes after them.", "values": {"sites": {"Cr1": {"Vzz_1e21_V_per_m2": 0.24, "asymmetry": 0.81, "isotope": "53Cr", "quadrupole_coupling_size_MHz": 0.862, "highest_NQR_line_MHz": 0.476}, "Cr2": {"Vzz_1e21_V_per_m2": -0.64, "asymmetry": 0.74, "isotope": "53Cr", "quadrupole_coupling_size_MHz": 2.33, "highest_NQR_line_MHz": 1.27}, "Rh": {"Vzz_1e21_V_per_m2": -4.4, "asymmetry": 0.39}, "Pt": {"Vzz_1e21_V_per_m2": -7.77, "asymmetry": 0.11, "Vzz_axis": "along c"}}}, "structure": {"cell": {"a": 3.762, "c": 7.939}, "sites": [["Cr", "2a", 0, 0, 0], ["Cr", "2c", 0, 0.5, 0.25], ["Rh", "2b", 0, 0, 0.5], ["Pt", "2d", 0, 0.5, 0.75]], "relaxed_in": "r²SCAN", "starting_structure": "a calculated one from the Alexandria database"}, "ground_state": {"method": "r²SCAN", "program": "dft", "energy_above_hull_meV_per_atom": 112, "magnetic_order": "antiferromagnetic"}, "notes_on_the_results": {"notes": ["By Löwdin's projections in the DFT code, Pt's d orbitals hold 8.92 electrons, and dxy + dx²−y² − (dxz + dyz)/2 − dz² is 0.00, with z along the axis of Vzz. These counts move charge from anions to cations, so they compare only between sites with like neighbours, and to about 0.03 electron. A positive imbalance makes Vzz more positive, but uneven p orbitals, which aren't counted, often outweigh it.", "The gradient at Pt is what is left of large parts that cancel.", "At Cr1, Cr2 and Rh, a coarser mesh of k-points may change the gradient by up to a quarter, or by 0.04 × 10²¹ V/m² where it is small.", "Where the asymmetry is near 1, Vzz's sign and axis say little.", "The remaining notes are on the crystal's structure and ground state.", "In its magnetic order, a distortion strains the crystal by up to 1.0% and shifts atoms by up to 0.05 Å, which is averaged out in the structure that is given."]}, "run_times": {"this_property": ["r²SCAN single point with electric field gradients (8 atoms, 3,536 k-points, spin-polarised): 1.9 min on 16 vCPUs (Intel Xeon).", "r²SCAN single point with electric field gradients on a coarser k-mesh as a check (8 atoms, 1,690 k-points, spin-polarised): 35 s on 16 vCPUs (Intel Xeon).", "r²SCAN single point (8 atoms, 1,944 k-points, spin-polarised): 85 s on 16 vCPUs (AMD EPYC).", "Together these used 62 vCPU-minutes."]}}